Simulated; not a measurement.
{"formula": "Sn2P2O7", "space_group": "P-1", "property": "relaxed structure and formation energy", "method": {"name": "r²SCAN", "program": "dft", "known_error": "On oxides and halides in our tests, it missed measured formation enthalpies by 0.07 eV per atom and volumes by 1% on average. Its competing phases and elements may have used any of our builds. Put on one zero, their energies agreed within 0.13 meV per atom in nine of ten, but about one magnetic run in fifty ended in another state."}, "notes": ["The values with spin–orbit coupling rest on a further run, with no atom moved. All the others leave it out.", "The hull is built from a list of measured and predicted phases of these elements, in the same method. Most of those were relaxed by a learned potential and then loosely by DFT, which in a few left the potential's cell as it was.", "A label such as Sn1 counts that element's sites, in the structure's order.", "A crystal with this formula and space group has been made, but this one began from another, predicted structure, and needn't have the same arrangement of atoms.", "The formation energy is relative to grey Sn, black P (measured enthalpies usually start from red P or else from white P, which lies higher) and O₂ molecules.", "The gap in r²SCAN is typically 20 to 30% too narrow, by our tests."], "caution": "Some of these results are doubtful; see the notes after them.", "structure": {"cell": {"a": 7.139, "b": 6.998, "c": 14.286, "alpha": 79.89, "beta": 107.61, "gamma": 89.55}, "sites": [["Sn", "2i", 0.1747, 0.267, 0.1144], ["Sn", "2i", 0.1971, 0.6881, 0.3638], ["Sn", "2i", 0.2804, 0.3189, 0.8486], ["Sn", "2i", 0.3737, 0.8551, 0.6286], ["P", "2i", 0.2319, 0.797, 0.0604], ["P", "2i", 0.1387, 0.2074, 0.4366], ["P", "2i", 0.3107, 0.41, 0.5979], ["P", "2i", 0.3846, 0.7861, 0.8915], ["O", "2i", 0.0559, 0.6736, 0.0274], ["O", "2i", -0.0677, 0.1521, 0.3911], ["O", "2i", 0.2557, 0.4518, 0.6858], ["O", "2i", 0.1767, 0.9654, 0.1017], ["O", "2i", 0.1377, 0.2908, 0.5372], ["O", "2i", 0.2898, 0.8886, 0.962], ["O", "2i", 0.2598, 0.6176, 0.8642], ["O", "2i", 0.2089, 0.3732, 0.3738], ["O", "2i", 0.3108, 0.6052, 0.5274], ["O", "2i", 0.4082, 0.6664, 0.1307], ["O", "2i", 0.2837, 0.0296, 0.4728], ["O", "2i", 0.4033, 0.2857, 0.0409], ["O", "2i", 0.4998, 0.2842, 0.6235], ["O", "2i", 0.3813, 0.9432, 0.8048]], "relaxed_in": "r²SCAN", "before_relaxation": {"source": "a calculated one from the Materials Project", "space_group": "P-1", "cell": {"a": 6.986, "b": 7.044, "c": 13.018, "alpha": 83.33, "beta": 89.97, "gamma": 89.99}, "sites": [["Sn", "2i", 0.09, 0.2905, 0.1357], ["Sn", "2i", 0.2546, 0.679, 0.3504], ["Sn", "2i", 0.333, 0.3025, 0.8618], ["Sn", "2i", 0.3395, 0.8813, 0.6227], ["P", "2i", 0.1674, 0.8031, 0.0845], ["P", "2i", 0.1839, 0.2006, 0.4121], ["P", "2i", 0.2319, 0.4006, 0.5996], ["P", "2i", 0.4236, 0.7924, 0.9004], ["O", "2i", 0.0024, 0.6872, 0.0412], ["O", "2i", 0.0078, 0.1325, 0.359], ["O", "2i", 0.0872, 0.4217, 0.6851], ["O", "2i", 0.0883, 0.973, 0.1337], ["O", "2i", 0.1112, 0.2902, 0.5154], ["O", "2i", 0.2948, 0.8913, 0.9858], ["O", "2i", 0.2963, 0.6364, 0.8611], ["O", "2i", 0.2993, 0.3584, 0.3462], ["O", "2i", 0.2986, 0.5915, 0.5394], ["O", "2i", 0.3013, 0.6708, 0.1549], ["O", "2i", 0.3218, 0.0344, 0.4515], ["O", "2i", 0.3972, 0.2956, 0.0406], ["O", "2i", 0.4006, 0.2698, 0.6379], ["O", "2i", 0.47, 0.9565, 0.8192]]}}, "values": {"formation_energy_eV_per_atom": -2.036, "energy_above_hull_meV_per_atom": 25, "cohesive_energy_eV_per_atom": 5.05, "band_gap_eV": 3.39, "gap_is_direct": false, "least_direct_gap_eV": 3.54, "density_g_per_cm3": 4.09, "volume_Å3_per_atom": 15.19, "magnetic_order": "none", "formation_energy_with_spin_orbit_eV_per_atom": -2.03, "band_gap_with_spin_orbit_eV": 3.37, "least_direct_gap_with_spin_orbit_eV": 3.51, "dimensions_of_bonding": 3, "is_polar": false, "nearest_neighbours_Å": {"P–O": 1.5, "Sn–O": 2.12}, "neighbours": {"Sn1": "4 O (3 at 2.15 to 2.19 and 1 at 2.91 Å) [SnO₃ trigonal pyramid; 3 more O at 3.27 to 3.31 Å]", "Sn2": "3 O (1 at 2.13, 1 at 2.18 and 1 at 2.20 Å) [SnO₃ trigonal pyramid]", "Sn3": "5 O (3 at 2.15 to 2.30, 1 at 2.59 and 1 at 2.94 Å) [1 more O at 3.15 Å]", "Sn4": "4 O at 2.12 to 2.68 Å [SnO₄, all to one side, with angles of 78 to 145°; 1 more O at 3.00 Å]", "P1, P2, P3 and P4": "4 O at 1.50 to 1.65 Å", "O1": "1 P at 1.53 Å and 2 Sn at 2.16 and 2.91 Å", "O2, O3, O4, O7, O8, O10, O11 and O13": "1 P at 1.50 to 1.52 Å and 1 Sn at 2.12 to 2.30 Å (P–O–Sn 124 to 156°)", "O5 and O6": "2 P at 1.61 to 1.65 Å (124 to 131° apart)", "O9": "1 P at 1.55 Å and 2 Sn at 2.20 and 2.42 Å", "O12": "1 P at 1.55 Å and 2 Sn at 2.19 and 2.59 Å", "O14": "1 P at 1.50 Å and 2 Sn at 2.68 and 2.94 Å"}, "shortest_distances_of_other_pairs_Å": {"Sn–P": 3.19, "Sn–Sn": 3.82}, "lowest_mixture_of_other_formulas": [{"formula": "Sn3(PO4)2", "space_group": "P2_1/c", "share_of_atoms": 0.636, "formation_energy_eV_per_atom": -1.993, "structure_is_from": "the Materials Project"}, {"formula": "SnP2O7", "space_group": "P-1", "share_of_atoms": 0.35, "formation_energy_eV_per_atom": -2.238, "structure_is_from": "the Materials Project"}, {"formula": "P", "share_of_atoms": 0.014}], "energy_above_that_mixture_meV_per_atom": 15}, "measured": ["Measured on Sn2P2O7 (phase not stated): density 4.009 g/cm³ (amorphous powder).", "Measured on Sn2P2O7 (amorphous): density 4.009 g/cm³ (289.6 K, amorphous powder).", "Measured: volume 15.01 Å³/atom (93 K, diffraction).", "Measured: volume 15.19 Å³/atom (293 K, diffraction)."], "notes_on_the_results": {"notes": ["DFT reaches this structure both by itself and after a learned potential has taken the relaxation's first steps. No distortion of lower symmetry was looked for, except any that an order of spins or orbitals brings, so the crystal may be unstable against one.", "The crystal's relaxation moved far from the starting structure.", "Through its 3 to 5 O, each Sn shares an edge with 0 to 1 Sn, and corners with 1 to 2 Sn (Sn–O–Sn 116 to 129°) and 3 to 5 P. Through their 4 O, P1 and P3 each share corners with 4 Sn and 1 P (P–O–P 124 to 131°). Through its 4 O, P2 shares corners with 3 Sn and 1 P (P–O–P 124°). Through its 4 O, P4 shares corners with 5 Sn and 1 P (P–O–P 131°).", "The crystal lies 25 meV per atom above another structure of this formula, a measured one (COD 4000542) in space group P-1 too but with its atoms arranged differently. That structure has a formation energy of −2.061 eV per atom and 15.7 Å³ per atom, and is listed with 44 atoms in its primitive cell. On its own mesh of k-points, that structure's gap is 3.8 eV in r²SCAN.", "No moments survive from a start with parallel spins.", "The band gap is indirect, from the zone-boundary point k = (0, 0.5, 0) to a point near k = (−0.48, 0.4, 0.2). The least direct gap lies at a point near k = (−0.44, 0.41, 0.19). Here k is in the reciprocal axes of the conventional cell."]}, "run_times": {"relaxation_and_ground_state": ["The learned potential PET-MAD, first guess at the structure, which DFT may not use (44 atoms): 34 s on 4 vCPUs (Intel Xeon).", "r²SCAN single point, 4 runs (44 atoms): from 15 s (12 k-points) to 28 s (18 k-points, spin-polarised) on 16 vCPUs (Intel Xeon), summing to 91 s.", "r²SCAN relaxation, 3 runs (44 atoms): from 15 s (12 k-points, 2 steps) to 47 s (12 k-points, 13 steps) on 16 vCPUs (Intel Xeon), summing to 94 s.", "r²SCAN single point with band energies, 4 runs (44 atoms, 18 k-points): from 36 s (bands at 31 k-points) to 52 s (bands at 45 k-points) on 16 vCPUs (Intel Xeon), summing to 2.9 min.", "r²SCAN+SOC single point with band energies (44 atoms, 12 k-points, bands at 16 k-points): 56 s on 16 vCPUs (Intel Xeon).", "Together these used 1.9 vCPU-hours."]}}